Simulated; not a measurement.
{"material": "amorphous SiO₂/largely crystalline HfO₂ with an oxide layer of 75% Sr and 25% Al", "family": "dipole layers between amorphous silica and largely crystalline hafnia", "design": {"dopant": "Al", "codopant": "Sr", "share": 75}, "added_cations_1e14_per_cm2": {"Al": 1.81, "Sr": 5.44}, "method": "Learned potentials made this structure. NEP89 quenched the two films, and PET-MAD relaxed them, and then, with every mass set to 25 u, melted the middle of the stack at 5000 K, held it at 3200 K for 4.5 ps, cooled it to 1400 K in 9 ps and then to 100 K, and relaxed it. r²SCAN at 500 eV (PAW, Γ point, dipole correction) then relaxed it for up to 12 steps, towards 0.12 eV/Å. Atoms tagged 0 stayed where the potentials put them, and those tagged 2 moved as one body. The undoped stacks' and crystalline oxides' values were calculated beforehand in the DFT code, with the same PAW files. A threshold shift is the vacuum step of a blank, which is the same stack with a layer of HfO₂, less this stack's.", "check_against_measurements": "This method missed its check: for six elements, differences between mean shifts were 0.32 V off, where 0.25 was allowed and predicting no change gives 0.44. That supports a large change's direction, and not its size. The other quantities are unchecked. Measured with Al alone, in other stacks: +40 mV for each 10¹⁴/cm² (Suarez-Segovia et al., IEEE Electron Device Letters), and +0.12 V for 0.56 nm of its oxide (Zheng et al., IEEE Transactions on Electron Devices, 2022). Measured with Sr alone, in other stacks: the most negative of five caps of unknown dose (Kirsch et al., Applied Physics Letters, 2008), whose shifts were 0.25 to 0.6 V in size (Sivasubramani et al., VLSI Symposium 2007).", "limits": "There is no silicon channel, gate metal or fixed charge, and the layer was put at the interface by hand. The potentials have no explicit long-range electrostatics. PET-MAD's energies favour large dipoles more than r²SCAN's do, so it probably exaggerates differences between layers. The slab's free faces can set its gap. The melt's height is fixed by an assumed volume for each oxide, which the added thickness mostly repeats.", "note": "This is one small glass. Its step scatters from glass to glass by 0.6 to 1.2 V, depending on the layer, so only the mean of many is a prediction. A state's shares are as the DFT code divides it among the atoms, and another division would give other shares.", "zero_of_the_shifts": "The blank only adds HfO₂ to HfO₂, which should shift nothing, yet its vacuum step lies 0.26 ± 0.05 V from that of the stack with no layer, for an unknown cause. So the zero of these shifts is unsure by about that much, and those from the blank were mostly more negative than the measured ones.", "threshold_shift_of_all_cells_V": {"mean": -0.864, "standard_error": 0.083, "cells": 128, "mean_from_the_stack_with_no_layer": -0.599}, "r2SCAN": {"vacuum_step_hafnia_less_silica_eV": -0.028, "slab_gap_eV": 3.664, "highest_filled_state_shares": {"O": 0.94, "Si": 0.0, "Hf": 0.04, "Sr": 0.02, "Al": 0.0}, "lowest_empty_state_shares": {"O": 0.67, "Si": 0.29, "Hf": 0.01, "Sr": 0.03, "Al": 0.0}, "threshold_shift_V": -1.975, "largest_force_left_eV_per_angstrom": 0.114, "dopants": {"Al": {"effective_coordination_number": 3.96, "oxygen_bond_angstrom": 1.783, "share_of_its_oxygens_on_Si": 0.12, "share_of_its_oxygens_on_Hf": 0.75}, "Sr": {"effective_coordination_number": 5.04, "oxygen_bond_angstrom": 2.505, "share_of_its_oxygens_on_Si": 0.56, "share_of_its_oxygens_on_Hf": 0.48}}, "Si_O_Si_bridges": 44, "oxygens_on_one_Si": 8, "O_O_bonds": 0}, "structure_from_the_learned_potentials": {"cell_angstrom": [10.5, 10.5, 30.0], "elements": "O O Si O Si Si Si O O O O Si O O O O O O O Si O Si O Si O Si Si O O Si O Si O O O O O Si O O Si O Si Si O O Si O O O O Si Si O O O Si O Si O O O O O O O O Si O Si Si O Hf O O Hf O Hf O O Hf O Hf O O O O O Hf Hf O O Hf O O O O Hf O O Hf O O O O O O O Hf Hf O O O O Hf O Hf O Hf Hf O O Hf Hf Hf O O Hf O O Hf O Hf O O O O Hf O Hf O O O O Sr Al O Sr Sr O Sr Sr O O Sr Al O O O O O", "tags": "01110001101101101001010101101101101111000100010111111011000110001001110122111111122221211221121121211211112212212122222112221121222221112211212111111111111111111", "positions_angstrom": [[1.367, 3.552, 9.411], [1.05, 4.988, 11.533], [6.98, 4.703, 9.876], [3.503, 5.22, 10.73], [2.68, 0.043, 7.616], [1.785, 3.06, 7.915], [7.221, 2.867, 6.3], [4.314, 1.608, 13.497], [9.04, 9.219, 11.419], [1.906, 1.447, 7.848], [6.503, 8.714, 11.532], [6.031, 8.086, 12.977], [5.672, 4.278, 9.003], [0.355, 8.808, 15.868], [5.0, 6.768, 12.753], [3.459, 10.0, 8.962], [10.405, 3.394, 16.024], [0.466, 3.497, 6.99], [2.461, 7.602, 8.942], [1.19, 3.116, 15.086], [6.526, 1.433, 5.899], [2.556, 8.534, 12.518], [8.234, 2.994, 7.652], [7.569, 9.744, 10.936], [9.153, 5.465, 6.922], [4.753, 5.484, 11.78], [6.96, 2.268, 11.558], [6.089, 9.77, 7.133], [7.535, 0.792, 11.365], [4.126, 0.0, 13.977], [8.081, 5.749, 9.24], [0.093, 9.672, 11.194], [1.406, 4.391, 14.05], [5.876, 3.805, 6.513], [1.126, 1.792, 14.118], [0.936, 8.669, 12.131], [6.23, 5.459, 11.11], [2.183, 4.166, 10.736], [10.291, 7.312, 8.235], [7.688, 7.738, 7.71], [4.943, 3.433, 7.824], [10.036, 3.173, 12.631], [8.811, 6.591, 8.043], [9.366, 3.856, 6.77], [3.839, 0.305, 6.468], [3.495, 8.415, 11.121], [5.399, 0.698, 6.865], [4.576, 4.218, 12.859], [7.716, 2.749, 15.594], [7.278, 7.576, 13.806], [2.587, 7.396, 13.603], [0.226, 4.663, 12.897], [7.73, 1.601, 14.456], [5.242, 8.067, 8.923], [7.654, 3.396, 10.608], [2.821, 10.034, 13.129], [3.756, 8.474, 9.494], [8.5, 3.417, 5.38], [6.584, 8.789, 8.3], [5.365, 2.315, 11.23], [9.692, 5.741, 13.396], [1.533, 9.385, 7.32], [3.312, 3.668, 7.613], [7.314, 9.8, 9.349], [4.07, 0.115, 15.556], [0.505, 9.265, 9.712], [5.182, 1.82, 8.055], [10.411, 1.642, 13.052], [7.154, 2.545, 13.165], [4.208, 2.682, 12.303], [1.046, 8.33, 8.498], [0.239, 0.698, 11.754], [8.411, 9.633, 23.085], [4.913, 0.568, 24.612], [2.751, 3.556, 18.809], [3.194, 8.562, 20.398], [1.448, 9.536, 21.003], [0.899, 2.842, 17.827], [6.79, 6.012, 19.441], [4.604, 7.031, 20.408], [9.154, 1.889, 20.013], [10.158, 5.501, 22.804], [1.406, 4.382, 23.089], [3.161, 0.245, 22.801], [3.159, 5.492, 22.794], [9.423, 0.129, 19.445], [10.161, 0.25, 22.793], [6.588, 3.752, 18.07], [10.348, 5.267, 20.294], [6.66, 6.968, 24.186], [1.408, 0.567, 24.614], [5.503, 4.878, 15.676], [6.104, 5.9, 17.274], [1.406, 3.009, 24.564], [2.402, 3.125, 16.15], [0.73, 0.903, 17.25], [4.905, 3.01, 24.567], [6.624, 3.96, 20.051], [3.158, 2.966, 22.607], [4.112, 5.854, 17.828], [5.536, 0.315, 19.5], [8.407, 5.82, 24.62], [0.269, 4.817, 18.478], [9.562, 6.981, 19.89], [2.051, 6.956, 19.831], [0.765, 2.173, 19.892], [10.159, 8.224, 22.607], [6.659, 8.222, 22.603], [6.584, 7.871, 20.432], [10.16, 6.971, 24.192], [4.91, 5.819, 24.609], [9.192, 2.731, 18.239], [10.161, 2.974, 22.606], [8.244, 9.073, 21.044], [3.16, 6.965, 24.182], [3.16, 8.218, 22.598], [10.161, 1.717, 24.187], [6.661, 0.249, 22.796], [6.66, 1.715, 24.191], [2.629, 2.62, 20.544], [1.641, 4.522, 21.008], [8.411, 0.567, 24.613], [1.41, 9.632, 23.085], [3.16, 1.715, 24.192], [10.144, 8.911, 20.264], [4.749, 4.266, 20.791], [8.409, 8.262, 24.559], [3.422, 5.538, 19.62], [4.909, 8.26, 24.556], [8.412, 3.009, 24.561], [4.909, 4.377, 23.088], [6.66, 5.497, 22.797], [8.41, 4.384, 23.091], [6.551, 9.032, 18.858], [5.859, 0.73, 17.607], [0.392, 8.827, 18.416], [1.412, 8.261, 24.558], [4.911, 9.631, 23.085], [5.103, 9.431, 21.033], [6.627, 9.621, 16.661], [1.412, 5.82, 24.615], [3.759, 9.645, 18.871], [6.655, 2.97, 22.61], [7.089, 1.884, 20.063], [4.875, 2.49, 16.343], [10.207, 9.92, 17.166], [9.154, 1.007, 13.875], [2.481, 9.522, 16.874], [9.918, 6.876, 17.335], [5.179, 9.311, 13.599], [9.658, 8.199, 13.919], [7.396, 5.075, 14.142], [4.141, 1.509, 20.176], [6.862, 0.373, 14.96], [3.393, 5.733, 15.033], [8.184, 3.614, 17.056], [8.613, 4.188, 20.791], [8.525, 9.525, 16.866], [6.008, 7.723, 16.503], [8.108, 5.349, 16.65], [2.782, 2.853, 11.538]]}, "structure_after_r2SCAN": {"cell_angstrom": [10.5, 10.5, 30.0], "elements": "O O Si O Si Si Si O O O O Si O O O O O O O Si O Si O Si O Si Si O O Si O Si O O O O O Si O O Si O Si Si O O Si O O O O Si Si O O O Si O Si O O O O O O O O Si O Si Si O Hf O O Hf O Hf O O Hf O Hf O O O O O Hf Hf O O Hf O O O O Hf O O Hf O O O O O O O Hf Hf O O O O Hf O Hf O Hf Hf O O Hf Hf Hf O O Hf O O Hf O Hf O O O O Hf O Hf O O O O Sr Al O Sr Sr O Sr Sr O O Sr Al O O O O O", "tags": "01110001101101101001010101101101101111000100010111111011000110001001110122111111122221211221121121211211112212212122222112221121222221112211212111111111111111111", "positions_angstrom": [[1.367, 3.552, 9.411], [1.056, 4.962, 11.54], [6.99, 4.678, 9.88], [3.512, 5.171, 10.72], [2.68, 0.043, 7.616], [1.785, 3.06, 7.915], [7.221, 2.867, 6.3], [4.298, 1.544, 13.481], [9.028, 9.192, 11.397], [1.906, 1.447, 7.848], [6.507, 8.627, 11.473], [6.039, 8.012, 12.928], [5.672, 4.278, 9.003], [0.296, 8.674, 15.834], [4.98, 6.726, 12.721], [3.459, 10.0, 8.962], [10.466, 3.368, 15.974], [0.466, 3.497, 6.99], [2.461, 7.602, 8.942], [1.248, 3.018, 15.063], [6.526, 1.433, 5.899], [2.542, 8.489, 12.5], [8.234, 2.994, 7.652], [7.553, 9.71, 10.938], [9.153, 5.465, 6.922], [4.753, 5.422, 11.788], [6.937, 2.246, 11.548], [6.089, 9.77, 7.133], [7.47, 0.746, 11.394], [4.16, -0.074, 13.951], [8.081, 5.749, 9.24], [0.078, 9.661, 11.194], [1.491, 4.297, 14.028], [5.876, 3.805, 6.513], [1.109, 1.7, 14.09], [0.925, 8.662, 12.123], [6.242, 5.396, 11.131], [2.185, 4.136, 10.749], [10.291, 7.312, 8.235], [7.688, 7.738, 7.71], [4.943, 3.433, 7.824], [10.037, 3.157, 12.649], [8.811, 6.591, 8.043], [9.366, 3.856, 6.77], [3.839, 0.305, 6.468], [3.495, 8.413, 11.106], [5.399, 0.698, 6.865], [4.551, 4.165, 12.858], [7.748, 2.774, 15.559], [7.291, 7.488, 13.734], [2.569, 7.311, 13.536], [0.279, 4.619, 12.93], [7.683, 1.61, 14.447], [5.242, 8.067, 8.923], [7.652, 3.34, 10.562], [2.836, 9.969, 13.129], [3.756, 8.474, 9.494], [8.5, 3.417, 5.38], [6.584, 8.789, 8.3], [5.344, 2.297, 11.21], [9.765, 5.707, 13.45], [1.533, 9.385, 7.32], [3.312, 3.668, 7.613], [7.314, 9.8, 9.349], [4.109, -0.043, 15.532], [0.505, 9.265, 9.712], [5.182, 1.82, 8.055], [10.368, 1.614, 13.056], [7.145, 2.564, 13.137], [4.19, 2.634, 12.3], [1.046, 8.33, 8.498], [0.185, 0.688, 11.738], [8.182, 9.387, 23.055], [4.684, 0.322, 24.582], [2.606, 3.406, 18.744], [2.992, 8.382, 20.32], [1.233, 9.281, 20.963], [0.786, 2.698, 17.793], [6.598, 5.858, 19.428], [4.387, 6.826, 20.382], [9.019, 1.799, 20.024], [9.929, 5.254, 22.774], [1.177, 4.135, 23.059], [2.932, -0.001, 22.77], [2.93, 5.246, 22.764], [9.181, 0.015, 19.594], [9.932, 0.004, 22.762], [6.458, 3.625, 18.034], [10.141, 5.045, 20.302], [6.432, 6.722, 24.156], [1.18, 0.321, 24.583], [5.537, 4.818, 15.625], [6.048, 5.846, 17.246], [1.177, 2.763, 24.533], [2.447, 2.923, 16.116], [0.565, 0.767, 17.202], [4.677, 2.764, 24.537], [6.412, 3.797, 20.021], [2.929, 2.72, 22.577], [4.04, 5.689, 17.715], [5.452, 0.186, 19.527], [8.179, 5.574, 24.589], [0.134, 4.598, 18.499], [9.484, 6.775, 19.857], [1.922, 6.829, 19.513], [0.626, 2.042, 19.879], [9.93, 7.977, 22.576], [6.431, 7.976, 22.572], [6.346, 7.71, 20.4], [9.931, 6.724, 24.161], [4.681, 5.573, 24.578], [9.068, 2.578, 18.199], [9.932, 2.728, 22.575], [8.008, 8.806, 21.004], [2.932, 6.719, 24.152], [2.931, 7.972, 22.568], [9.932, 1.471, 24.157], [6.433, 0.003, 22.765], [6.432, 1.469, 24.16], [2.518, 2.493, 20.499], [1.452, 4.394, 20.974], [8.182, 0.321, 24.583], [1.181, 9.386, 23.054], [2.931, 1.469, 24.161], [9.916, 8.75, 20.233], [4.504, 4.03, 20.717], [8.18, 8.016, 24.529], [3.256, 5.389, 19.479], [4.68, 8.014, 24.526], [8.183, 2.763, 24.531], [4.68, 4.131, 23.058], [6.432, 5.25, 22.767], [8.181, 4.138, 23.061], [6.382, 8.884, 18.785], [5.698, 0.638, 17.64], [0.077, 8.743, 18.373], [1.183, 8.014, 24.527], [4.682, 9.385, 23.054], [4.913, 9.236, 20.985], [6.445, 9.563, 16.64], [1.183, 5.573, 24.584], [3.592, 9.452, 18.826], [6.426, 2.724, 22.58], [6.905, 1.753, 20.028], [4.89, 2.396, 16.264], [10.045, 9.789, 17.046], [9.096, 0.983, 13.863], [2.366, 9.57, 16.846], [10.049, 6.649, 17.353], [5.224, 9.267, 13.523], [9.637, 8.135, 13.9], [7.471, 5.016, 14.182], [3.952, 1.282, 20.14], [6.698, 0.474, 14.95], [3.44, 5.724, 15.062], [8.055, 3.541, 17.114], [8.388, 3.99, 20.77], [8.355, 9.578, 16.691], [5.878, 7.638, 16.404], [8.061, 5.289, 16.741], [2.764, 2.805, 11.528]]}, "run_times": ["melt and quench of 2 cells with the learned potential PET-MAD, 64 runs (161 atoms): 2,512 to 5,317 s each on 4 vCPUs (AMD EPYC, Intel Xeon).", "r²SCAN relaxation, 128 runs (161 atoms): 124 to 1,238 s each on 16 vCPUs (AMD EPYC, Intel Xeon).", "HSE06 single point, 4 runs (161 atoms): 548 to 778 s each on 16 vCPUs (AMD EPYC, Intel Xeon)."]}